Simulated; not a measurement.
{"formula": "PtAu3Sn6", "space_group": "P2_1/c", "property": "Mössbauer parameters", "of": {"nucleus": "119Sn"}, "method": {"name": "r²SCAN", "program": "dft", "known_error": "In our tests its isomer shifts missed 27 measured ones by 0.12 mm/s on average, and its splittings were typically a quarter off, and too large for tin(II)."}, "notes": ["The parameters are for atoms at rest. Velocities are for the γ ray of 23.87 keV. The splitting has the sign of eQVzz, for the excited level's tabulated quadrupole moment Q of −132 mb (Stone, IAEA, INDC(NDS)-0833, 2021). A site's number counts its element's sites in the structure's order.", "The isomer shift is against CaSnO₃ or SnO₂, from the density at the nucleus by a straight line that is fitted to the measured shifts of 27 sites. How well it ranks similar crystals hasn't been tested.", "Spin–orbit coupling is left out, which can move the gradients at and beside Pt, Au and Sn. In our tests it moved some heavy elements' by next to nothing, and Bi's in Bi₂Se₃ by over half."], "values": {"sites": {"Sn1": {"isomer_shift_mm_per_s": 2.36, "quadrupole_splitting_mm_per_s": 1.26, "Vzz_1e21_V_per_m2": -14.9, "asymmetry": 0.35, "Vzz_axis": "towards a neighbouring Pt"}, "Sn2": {"isomer_shift_mm_per_s": 2.33, "quadrupole_splitting_mm_per_s": 1.13, "Vzz_1e21_V_per_m2": -12.5, "asymmetry": 0.75, "Vzz_axis": "at 14° to its shortest bond (to Pt)"}, "Sn3": {"isomer_shift_mm_per_s": 2.28, "quadrupole_splitting_mm_per_s": -1.52, "Vzz_1e21_V_per_m2": 17.2, "asymmetry": 0.67, "Vzz_axis": "at 85° to its shortest bond (to Pt)"}}, "mean_isomer_shift_mm_per_s": 2.32}, "structure": {"cell": {"a": 7.196, "b": 6.65, "c": 12.148, "beta": 125.1}, "sites": [["Pt", "2a", 0, 0, 0], ["Au", "2d", 0.5, 0, 0.5], ["Au", "4e", 0.2301, 0.1453, 0.752], ["Sn", "4e", 0.0819, 0.1683, 0.411], ["Sn", "4e", 0.2144, 0.6708, 0.4012], ["Sn", "4e", 0.4054, 0.5152, 0.7411]], "relaxed_in": "r²SCAN", "starting_structure": "a calculated one from the Alexandria database"}, "ground_state": {"method": "r²SCAN", "program": "dft", "energy_above_hull_meV_per_atom": 54, "magnetic_order": "none"}, "notes_on_the_results": {"notes": ["By Löwdin's projections, Sn1's valence shell holds 1.63 s and 2.55 p electrons, of which the p orbital along the axis of Vzz holds 0.93 electrons, and the two across it 0.81 each on average; Sn2's valence shell holds 1.63 s and 2.55 p electrons, of which the p orbital along the axis of Vzz holds 0.92 electrons, and the two across it 0.81 each on average; Sn3's valence shell holds 1.65 s and 2.58 p electrons, of which the p orbital along the axis of Vzz holds 0.72 electrons, and the two across it 0.93 each on average. These counts move charge from anions to cations, so they compare only between sites with like neighbours, and to about 0.03 electron. In our tests such counts followed large changes of a gradient, but not always those of about 10%. In a few test crystals an s electron was worth about +3.6 mm/s of shift, and a p electron −0.4."]}, "run_times": {"this_property": ["r²SCAN single point with electric field gradients, 2 runs (20 atoms): 26 s (200 k-points) and 66 s (420 k-points) on 16 vCPUs (Intel Xeon).", "r²SCAN single point (20 atoms, 200 k-points): 62 s on 16 vCPUs (Intel Xeon).", "Together these used 41 vCPU-minutes."]}}